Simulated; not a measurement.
{"formula": "LiNO3", "space_group": "R-3c", "property": "spin–orbit splittings at the band edges", "method": {"name": "r²SCAN with spin–orbit coupling", "program": "dft", "known_error": "In our tests on 11 semiconductors with no atom heavier than tellurium, r²SCAN's split-off energies were typically 5% under the measured ones (in Carrier and Wei, arXiv:cond-mat/0403409), while its gaps are usually too narrow, and its spin splittings have had only one test against measurement (Sakano et al., arXiv:1205.3005)."}, "notes": ["The bands, and so the gap, were made self-consistent with spin–orbit coupling, with no atom moved.", "The crystal has an inversion, which with time reversal keeps every level twofold, so no band's spins are split.", "Coordinates of k are in the reciprocal axes of the conventional cell.", "The remaining notes are on the crystal's structure and ground state.", "The gap in r²SCAN is typically 20 to 30% too narrow, by our tests."], "structure": {"cell": {"a": 4.676, "c": 14.959}, "sites": [["Li", "6b", 0, 0, 0], ["N", "6a", 0, 0, 0.25], ["O", "18e", 0.2675, 0, 0.25]], "relaxed_in": "r²SCAN", "starting_structure": "a calculated one from the Materials Project"}, "values": {"r²SCAN_gap_without_the_coupling_eV": 3.67, "r²SCAN_gap_with_the_coupling_eV": 3.67, "valence_top_at": "near k = (0.22, 0.39, 0.92)", "conduction_bottom_at": "near k = (0, 0, 0.75)", "valence_spin_splitting_meV": 0, "valence_spin_splitting_coefficient_α_eV_Å": 0, "conduction_spin_splitting_meV": 0, "conduction_spin_splitting_coefficient_α_eV_Å": 0}, "ground_state": {"method": "r²SCAN", "program": "dft", "energy_above_hull_meV_per_atom": 0, "magnetic_order": "none"}, "notes_on_the_results": {"notes": ["Without the coupling, neither edge is a threefold level that lies clear of the other bands, so no split-off energy is given."]}, "run_times": {"this_property": ["r²SCAN+SOC single point with band energies (10 atoms, 108 k-points, with a search for the band edges over many further k-points): 7 s on 16 vCPUs (AMD EPYC)."]}}